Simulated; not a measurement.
{"formula": "Sc3Ni4Sn2", "space_group": "P-3m1", "property": "Mössbauer parameters", "of": {"nucleus": "119Sn"}, "method": {"name": "r²SCAN", "program": "dft", "known_error": "In our tests its isomer shifts missed 27 measured ones by 0.12 mm/s on average, and its splittings were typically a quarter off, and too large for tin(II)."}, "notes": ["The parameters are for atoms at rest. Velocities are for the γ ray of 23.87 keV. The splitting has the sign of eQVzz, for the excited level's tabulated quadrupole moment Q of −132 mb (Stone, IAEA, INDC(NDS)-0833, 2021).", "The isomer shift is against CaSnO₃ or SnO₂, from the density at the nucleus by a straight line that is fitted to the measured shifts of 27 sites. How well it ranks similar crystals hasn't been tested.", "Spin–orbit coupling is left out, which can move the gradients at and beside Sn. In our tests it moved some heavy elements' by next to nothing, and Bi's in Bi₂Se₃ by over half."], "structure": {"cell": {"a": 4.411, "c": 8.402}, "sites": [["Sc", "1a", 0, 0, 0], ["Sc", "2d", "1/3", "2/3", 0.4115], ["Ni", "2c", 0, 0, 0.3458], ["Ni", "2d", "1/3", "2/3", 0.0933], ["Sn", "2d", "1/3", "2/3", 0.7836]], "relaxed_in": "r²SCAN", "starting_structure": "a calculated one from the Alexandria database"}, "values": {"sites": {"Sn": {"isomer_shift_mm_per_s": 1.36, "quadrupole_splitting_mm_per_s": 0.37, "Vzz_1e21_V_per_m2": -4.48, "asymmetry": 0, "Vzz_axis": "along c (towards a neighbouring Ni)"}}}, "ground_state": {"method": "r²SCAN", "program": "dft", "energy_above_hull_meV_per_atom": 84, "magnetic_order": "none"}, "notes_on_the_results": {"notes": ["By Löwdin's projections, Sn's valence shell holds 1.38 s and 3.44 p electrons, of which the p orbital along the axis of Vzz holds 1.16 electrons, and the two across it 1.14 each on average. These counts move charge from anions to cations, so they compare only between sites with like neighbours, and to about 0.03 electron. In our tests an imbalance of under 0.2 electron followed the gradient poorly. In a few test crystals an s electron was worth about +3.6 mm/s of shift, and a p electron −0.4."]}, "run_times": {"this_property": ["r²SCAN single point with electric field gradients, 2 runs (9 atoms): 14 s (1,800 k-points) and 21 s (3,630 k-points) on 16 vCPUs (AMD EPYC).", "r²SCAN single point (9 atoms, 726 k-points): 26 s on 4 vCPUs (AMD EPYC).", "Together these used 11 vCPU-minutes."]}}